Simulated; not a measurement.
{"formula": "Ba2Pt3AuGe4", "space_group": "P-4m2", "property": "Bader charges", "method": {"name": "r²SCAN, with Bader's analysis of the density", "program": "our DFT code", "known_error": "In our tests on over 100 crystals, our DFT code's and VASP's mean charges of an element differed by 0.01 e in the median, and by about 0.3 e at most, in perchlorates, where our DFT code's match a calculation with all the electrons."}, "notes": ["Sites are numbered by element in the order of the structure's list, and are given only where an element's atoms differ by 0.05 e or more.", "A Bader charge is not an oxidation state: in a salt it's usually smaller, and in an alloy it also counts how the atoms share the space.", "Our own script averages the atoms' charges, and gives any maximum of the density on a bond between two like atoms of a non-metal or metalloid to those atoms.", "Electrons between the atoms, as in an electride, count as an atom's unless the density has a maximum there.", "The values leave out spin–orbit coupling."], "structure": {"cell": {"a": 4.57, "c": 10.179}, "sites": [["Ba", "2g", 0, 0.5, 0.2544], ["Pt", "1a", 0, 0, 0], ["Pt", "2g", 0, 0.5, 0.616], ["Au", "1b", 0.5, 0.5, 0], ["Ge", "1c", 0.5, 0.5, 0.5], ["Ge", "1d", 0, 0, 0.5], ["Ge", "2g", 0, 0.5, 0.8727]], "relaxed_in": "r²SCAN", "starting_structure": "a calculated one from the Alexandria database"}, "values": {"mean_charges_e": {"Ba": 1.3, "Pt": -1.0, "Au": -0.63, "Ge": 0.26}, "charges_of_unlike_sites_e": {"Pt1": -0.82, "Pt2": -1.09, "Ge1": 0.29, "Ge2": 0.28, "Ge3": 0.23}, "mean_basin_volumes_Å3": {"Ba": 23.7, "Pt": 24.4, "Au": 23.0, "Ge": 17.3}}, "ground_state": {"method": "r²SCAN", "program": "our DFT code", "energy_above_hull_meV_per_atom": 42, "magnetic_order": "none"}, "run_times": {"this_property": ["Our DFT code, r²SCAN single point with Bader charges (10 atoms, 432 k-points): 44 s on 4 vCPUs (AMD EPYC)."]}}